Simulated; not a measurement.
{"formula": "ScRh5", "space_group": "Cmmm", "property": "plasma frequency and Fermi velocity", "method": {"name": "r²SCAN", "program": "The DFT code and BoltzTraP2 26.3.1", "known_error": "In our tests on 28 metals, its plasma frequencies missed the measured ones by 13% in the median and were mostly too high, most of all in the magnets Fe and FeSn, at 1.7 and 2.6 times the measured."}, "notes": ["BoltzTraP2 interpolated the bands from 7298 irreducible k-points. The sums over the Fermi surface are at 300 K, without spin–orbit coupling. The plasma frequency is Drude's, unscreened. All electrons are taken to have one mean free path λ, which isn't calculated. Correlations that make electrons heavier are left out."], "values": {"plasma_frequency_eV": 4.91, "rms_fermi_velocity_1e5_m_per_s": 3.54, "resistivity_times_mean_free_path_1e-16_ohm_m2": 7.84, "lowest_plasma_frequency_eV": 3.7, "highest_plasma_frequency_eV": 5.45, "resistivity_times_mean_free_path_along_best_axis_1e-16_ohm_m2": 6.56, "resistivity_times_mean_free_path_along_worst_axis_1e-16_ohm_m2": 12.7}, "structure": {"cell": {"a": 3.845, "b": 11.797, "c": 3.831}, "sites": [["Sc", "2a", 0, 0, 0], ["Rh", "2c", 0.5, 0, 0.5], ["Rh", "4i", 0, 0.3293, 0], ["Rh", "4j", 0, 0.1717, 0.5]], "relaxed_in": "r²SCAN", "starting_structure": "a calculated one from the Open Quantum Materials Database"}, "ground_state": {"method": "r²SCAN", "program": "dft", "energy_above_hull_meV_per_atom": 58, "magnetic_order": "none"}, "notes_on_the_results": {"notes": ["The plasma frequency is 5.45 eV along a, 5.37 along c and 3.70 along b, with a root mean square of 4.91. On their own k-mesh, these sums have 1.07 states per eV and atom at the Fermi level.", "The resistivity times λ is 6.56 × 10⁻¹⁶ Ω m² along a, 6.60 along c and 12.7 along b, with a harmonic mean of 7.84."]}, "run_times": {"this_property": ["r²SCAN single point with band energies, 5 runs (6 atoms, 480 k-points): from 12 s to 29 s (both of those: bands at 320 k-points) on 4 vCPUs (AMD EPYC), summing to 1.7 min.", "r²SCAN single point with band energies, 9 runs (6 atoms, 480 k-points): from 8 s (bands at 375 k-points) to 17 s (bands at 1,459 k-points) on 16 vCPUs (AMD EPYC), summing to 1.9 min.", "BoltzTraP2, band interpolation and Boltzmann transport, 4 runs (6 atoms, 8 bands): from 5 s (149 irreducible k-points) to 50 s (2,621 irreducible k-points) on 4 vCPUs (AMD EPYC), summing to 71 s.", "BoltzTraP2, band interpolation and Boltzmann transport (6 atoms, 8 bands, 7,298 irreducible k-points): 3.0 min on 32 vCPUs (AMD EPYC).", "Together these used 2.3 vCPU-hours."]}}